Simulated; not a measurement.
{"formula": "C22H28CoN2O10", "space_group": "P-1", "property": "band gap and magnetic moments under pressure", "method": {"name": "r²SCAN+rVV10, from cells of slightly less and more volume with the shape and atoms relaxed, at 0 K", "program": "dft", "known_error": "In our tests of r²SCAN on nine mostly stiff crystals without moments, the gap's dE/d ln V was on average 1.0 eV from the measured one and its dE/dP 7 meV per GPa, though a soft crystal's error per GPa can be many times that, and those tests say nothing of a magnet's slopes."}, "notes": ["Its molecules, chains or layers are only weakly bound to one another, so the modulus, and any slope per GPa, is rough.", "The remaining notes are on the crystal's structure and ground state.", "Without a U, the gap in r²SCAN+rVV10 of a compound with moments on an open d shell can be several times too narrow.", "r²SCAN+rVV10 can choose the wrong magnetic order, or give one to a crystal that really has none."], "caution": "The crystal's structure or ground state is in some doubt; see the notes after the results.", "structure": {"cell": {"a": 6.943, "b": 8.822, "c": 10.619, "alpha": 75.82, "beta": 73.65, "gamma": 68.79}, "sites": [["N", "2i", 0.1025, 0.2202, 0.9336], ["H", "2i", 0.022, 0.9173, 0.3833], ["H", "2i", 0.1295, 0.2622, 0.4268], ["H", "2i", 0.1253, 0.7272, 0.7013], ["H", "2i", 0.1714, 0.7335, 0.2104], ["H", "2i", 0.196, -0.0178, 0.54], ["H", "2i", 0.1892, 0.9422, 0.7608], ["H", "2i", 0.2771, 0.4914, 0.3809], ["H", "2i", 0.3376, 0.5785, 0.8697], ["H", "2i", 0.3443, 0.9464, 0.3196], ["H", "2i", 0.3664, 0.9013, 0.8401], ["H", "2i", 0.3896, 0.2532, 0.5836], ["H", "2i", 0.4447, 0.3248, 0.0386], ["H", "2i", 0.4146, 0.6531, 0.5121], ["H", "2i", 0.5101, 0.3393, 0.6633], ["Co", "1a", 0, 0, 0], ["C", "2i", 0.0431, 0.3555, 0.8407], ["C", "2i", 0.0623, 0.6262, 0.718], ["C", "2i", 0.0805, 0.3673, 0.3515], ["C", "2i", 0.1061, 0.6336, 0.2309], ["C", "2i", 0.1279, 0.4883, 0.8149], ["C", "2i", 0.1646, 0.498, 0.3251], ["C", "2i", 0.2415, 0.2149, 0.9998], ["C", "2i", 0.2755, 0.4768, 0.8875], ["C", "2i", 0.293, 0.066, 0.1038], ["C", "2i", 0.3332, 0.3395, 0.9796], ["C", "2i", 0.4628, 0.727, 0.4178], ["O", "2i", 0.1287, 0.0413, 0.6164], ["O", "2i", 0.2139, 0.955, 0.1118], ["O", "2i", 0.2304, 0.8856, 0.8471], ["O", "2i", 0.2969, 0.8794, 0.4054], ["O", "2i", 0.4076, 0.059, 0.1793]], "relaxed_in": "r²SCAN+rVV10", "starting_structure": "a measured one from the Crystallography Open Database"}, "values": {"gap_slope_with_pressure_meV_per_GPa": -92.6, "gap_slope_with_log_volume_eV": 1.27, "least_direct_gap_slope_with_log_volume_eV": 1.24, "log_moment_slope_with_log_volume": -0.04, "hydrostatic_bulk_modulus_GPa": 13.8}, "ground_state": {"method": "r²SCAN+rVV10", "program": "dft", "energy_above_hull_meV_per_atom": 142, "band_gap_eV": 1.45, "magnetic_order": "ferromagnetic", "kind_of_order_is_decided_in_this_method": false}, "notes_on_the_results": {"notes": ["With 2% less and more volume (steps of 0.02 in ln V), and the shape and atoms relaxed, in the same magnetic order, the pressure changes by +0.30 and −0.25 GPa, which is a bulk modulus of 13.8 GPa. Each 1% of volume changes a by 0.31%, b by 0.29% and c by 0.38%, and the angles too.", "The r²SCAN+rVV10 gap changes by −25 meV when squeezed and by +26 meV when stretched, so dE/d ln V is 1.27 eV and dE/dP is −92.6 meV per GPa.", "The least direct gap changes by −25 meV when squeezed and by +25 meV when stretched, so its dE/d ln V is 1.24 eV and its dE/dP is −90.4 meV per GPa.", "The integral of the spin density's size, which is 0.05 μB per atom, changes by +0.09% when squeezed and by −0.08% when stretched, so d ln m/d ln V is −0.04. The net moment doesn't change.", "The remaining notes are on the crystal's structure and ground state.", "Its volume ends 8% smaller than in the measured structure from which it began. The calculation leaves out thermal and zero-point expansion.", "The magnetic order is undecided, since the lowest states are too close to rank with confidence."]}, "run_times": {"this_property": ["r²SCAN+rVV10 relaxation in a fixed cell, 11 runs (63 atoms, 72 k-points, spin-polarised): from 1.8 min (1 step) to 7.5 min (9 steps) on 16 vCPUs, summing to 44 min.", "r²SCAN+rVV10 single point with band energies, 3 runs (63 atoms, 72 k-points, spin-polarised): from 97 s to 1.7 min (both of those: bands at 42 k-points) on 16 vCPUs (Intel Xeon), summing to 5.0 min.", "Together these used 13 vCPU-hours."]}}